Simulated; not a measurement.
{"formula": "CaB2O4", "space_group": "Pccn", "property": "electronic permittivity and Born charges", "method": {"name": "HSE06 perturbation theory, with the ions held, on the structure from r²SCAN", "program": "dft", "known_error": "In our tests of HSE06 on 19 crystals without moments, the electronic permittivity was typically 2% from the measured one, and at worst 35% too low."}, "notes": ["The indices and the reflectance, at normal incidence, hold well below the gap and above the vibrations, and the polarisability is by Clausius and Mossotti's relation. A single permittivity is a mean over directions, and the single index and the reflectance follow from the mean electronic permittivity. The principal indices are listed lowest first, and the birefringence is their spread.", "Tensors have x along a and y in the plane of a and b, and a Born tensor is that of the atom at its site's listed position, with a row for each direction of the field. An element's sites are numbered in the structure's order.", "The structure's stability wasn't tested in HSE06.", "The remaining notes are on the crystal's structure and ground state.", "The gap in r²SCAN is typically 20 to 30% too narrow, by our tests."], "structure": {"cell": {"a": 8.362, "b": 13.824, "c": 5.008}, "sites": [["Ca", "8e", 0.1159, 0.1435, 0.1217], ["B", "8e", 0.0363, 0.6375, 0.8739], ["B", "8e", 0.2455, 0.5502, 0.1282], ["O", "8e", 0.1005, 0.6093, 0.1127], ["O", "8e", 0.1054, 0.1861, 0.6298], ["O", "8e", 0.1111, 0.6134, 0.6404], ["O", "8e", 0.2416, 0.0091, 0.878]], "relaxed_in": "r²SCAN", "starting_structure": "a measured one from the Crystallography Open Database"}, "values": {"electronic_permittivity": 2.68, "refractive_index": 1.64, "principal_refractive_indices": [1.587, 1.652, 1.672], "birefringence": 0.085, "reflectance_below_the_gap": 0.058, "electronic_polarisability_Å3_per_formula_unit": 6.2, "electronic_permittivity_tensor": [[2.73, 0, 0], [0, 2.52, 0], [0, 0, 2.8]], "born_charges_e": [{"site": "Ca", "mean": 2.41, "tensor": [[2.43, -0.05, -0.01], [-0.05, 2.37, 0.01], [-0.01, 0, 2.43]]}, {"site": "B1", "mean": 2.04, "tensor": [[2.29, -0.94, -0.03], [-0.96, 1.33, -0.03], [-0.02, -0.06, 2.51]]}, {"site": "B2", "mean": 2.45, "tensor": [[2.63, 0.03, 0.15], [-0.02, 1.99, 0], [0.41, 0, 2.72]]}, {"site": "O1", "mean": -1.66, "tensor": [[-1.97, 0.72, -0.29], [0.62, -1.15, 0.23], [-0.34, 0.29, -1.85]]}, {"site": "O2", "mean": -1.84, "tensor": [[-2.17, -0.49, 0], [-0.49, -1.76, 0.01], [-0.01, 0, -1.58]]}, {"site": "O3", "mean": -1.66, "tensor": [[-1.99, 0.73, 0.34], [0.63, -1.17, -0.21], [0.38, -0.25, -1.81]]}, {"site": "O4", "mean": -1.75, "tensor": [[-1.23, 0.09, 0.06], [0.09, -1.62, -0.02], [0.06, -0.01, -2.42]]}]}, "ground_state": {"method": "r²SCAN", "program": "dft", "energy_above_hull_meV_per_atom": 0, "magnetic_order": "none"}, "run_times": {"this_property": ["HSE06 single point (56 atoms, 6 k-points): 1.9 min on 16 vCPUs (AMD EPYC).", "HSE06 DFPT permittivity and Born charges with their ground state (56 atoms, 6 k-points): 13 min on 16 vCPUs (Intel Xeon).", "Together these used 3.9 vCPU-hours."]}}